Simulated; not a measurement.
{"formula": "PuNiGa", "space_group": "P-62m", "property": "plasma frequency and Fermi velocity", "method": {"name": "r²SCAN", "program": "The DFT code and BoltzTraP2 26.3.1", "known_error": "In our tests on 28 metals, its plasma frequencies missed the measured ones by 13% in the median and were mostly too high, most of all in the magnets Fe and FeSn, at 1.7 and 2.6 times the measured."}, "notes": ["BoltzTraP2 interpolated the bands from 283 irreducible k-points. The sums over the Fermi surface are at 300 K, without spin–orbit coupling, averaged over magnetic domains. The plasma frequency is Drude's, unscreened. All electrons are taken to have one mean free path λ, which isn't calculated. Correlations that make electrons heavier are left out.", "In reality an actinide's 5f bands are much changed by spin–orbit coupling and by correlation, which are left out, so these figures are only a rough guide wherever those bands reach the Fermi level.", "These are the figures of the magnetic order that is given, and can change much with that order.", "The remaining notes are on the crystal's structure and ground state.", "A partly filled 5f shell has several states in r²SCAN, and a calculation can end in one that is up to 0.1 eV per atom above the lowest, with another gap and another ranking of the magnetic orders. In our tests, r²SCAN's volumes for metals with moments on plutonium ran from 6% too small to 10% too large.", "The ground state's moments on plutonium are the spins alone, without the orbital moments that spin–orbit coupling brings. The real moments on plutonium, and their order, may be quite different, and in many such metals they vanish.", "DFT can miss strong correlation in the 5f bands of plutonium, so the real states at the Fermi level may be quite different.", "r²SCAN can give a metal moments that are too large, or that the real one lacks, and can choose the wrong order."], "caution": "The crystal's structure or ground state is in some doubt; see the notes after the results.", "values": {"plasma_frequency_eV": 1.29, "rms_fermi_velocity_1e5_m_per_s": 1.15, "resistivity_times_mean_free_path_1e-16_ohm_m2": 44.7, "lowest_plasma_frequency_eV": 0.92, "highest_plasma_frequency_eV": 1.82, "resistivity_times_mean_free_path_along_best_axis_1e-16_ohm_m2": 25.6, "resistivity_times_mean_free_path_along_worst_axis_1e-16_ohm_m2": 71.2}, "structure": {"cell": {"a": 6.795, "c": 3.95}, "sites": [["Pu", "3f", 0.4295, 0, 0], ["Ni", "1a", 0, 0, 0], ["Ni", "2d", "1/3", "2/3", 0.5], ["Ga", "3g", 0.7673, 0, 0.5]], "relaxed_in": "r²SCAN", "starting_structure": "a calculated one from the Materials Project"}, "ground_state": {"method": "r²SCAN", "program": "dft", "energy_above_hull_meV_per_atom": 0, "magnetic_order": "antiferromagnetic"}, "notes_on_the_results": {"notes": ["The plasma frequency is 0.92 eV in the ab plane and 1.82 along c, with a root mean square of 1.29. On their own k-mesh, these sums have 0.85 states per eV and atom at the Fermi level.", "The resistivity times λ is 71.2 × 10⁻¹⁶ Ω m² in the ab plane and 25.6 along c, with a harmonic mean of 44.7.", "The remaining notes are on the crystal's structure and ground state.", "In its magnetic order, a distortion shifts atoms by up to 0.03 Å, which is averaged out in the structure that is given.", "Spin–orbit coupling takes the ground state's density of states at the Fermi level from 0.83 to 0.64 per eV per atom. So large a change may come from a sharp peak, and is then unreliable."]}, "run_times": {"this_property": ["r²SCAN single point with band energies, 5 runs (18 atoms, 300 k-points, spin-polarised): from 2.6 min (bands at 48 k-points) to 7.0 min (bands at 320 k-points) on 16 vCPUs (AMD EPYC), summing to 25 min.", "BoltzTraP2, band interpolation and Boltzmann transport, 3 runs (18 atoms, 30 bands): from 7 s (48 irreducible k-points) to 8 s (283 irreducible k-points) on 4 vCPUs (AMD EPYC), summing to 22 s.", "Together these used 6.7 vCPU-hours."]}}